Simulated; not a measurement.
{"formula": "SbTeI", "space_group": "C2/m", "property": "the gap and the moments in a hybrid functional", "method": {"name": "a hybrid functional, starting from the crystal as relaxed in r²SCAN+rVV10", "program": "dft", "settings": {"hybrid": "PBE0"}, "run_in": "PBE0", "as_run": ["The DFT code calculated the crystal as relaxed in r²SCAN+rVV10, with no atom moved, in PBE0, which has 25% exact exchange at every range, with the rest of exchange and correlation from PBE."], "in_general": "Bands and any moments are made self-consistent in the hybrid from the ground state's magnetic order, with atoms held and without spin–orbit coupling. The less a crystal screens, the more exact exchange it needs. In our tests against 125 nonmagnetic solids' measured gaps, HSE06 was mostly nearer where PBE0 gave under 5 eV, which averaged 0.5 too wide. PBE0 was nearer above. Beyond 6.5 eV both fell short. The DFT code gives the levels and the moments, and our own scripts find the band edges among them.", "caveats": ["Spin–orbit coupling, which is left out, may narrow this gap. In our tests on 207 iodides, pooled over methods from PBE and r²SCAN to hybrids and G₀W₀, it took 0.2 eV off the gap in the median, and up to 0.5.", "It is sometimes given in P-1, a subgroup of this structure's C2/m."]}, "notes": ["The DFT code calculated the crystal as relaxed in r²SCAN+rVV10, with no atom moved, in PBE0, which has 25% exact exchange at every range, with the rest of exchange and correlation from PBE."], "values": {"band_gap_by_PBE0_in_eV": 1.78}, "structure": {"cell": {"a": 13.865, "b": 4.25, "c": 9.355, "beta": 129.02}, "sites": [["Sb", "4i", 0.1322, 0, 0.2553], ["Te", "4i", 0.1761, 0, 0.5955], ["I", "4i", 0.4193, 0, 0.1359]], "relaxed_in": "r²SCAN+rVV10", "starting_structure": "a measured one from the Crystallography Open Database"}, "notes_on_the_results": {"notes": ["Band gap (PBE0): 1.78 eV, indirect, from a point near k = (0, 0.15, 0) to a point near k = (0.27, 0, 0.38). The least direct gap is 2.18 eV, at a point near k = (0.34, 0, 0.35). Spin–orbit coupling, which is left out, may narrow this gap. In our tests on 207 iodides, pooled over methods from PBE and r²SCAN to hybrids and G₀W₀, it took 0.2 eV off the gap in the median, and up to 0.5. r²SCAN+rVV10's own gap is 0.92 eV, and its least direct gap is 1.30 eV. Here k is in the reciprocal axes of the conventional cell."]}, "run_times": {"this_calculation": ["PBE0 single point (6 atoms, 81 k-points): 41 s on 16 vCPUs (AMD EPYC).", "PBE0 single point with band energies (6 atoms, 81 k-points, bands at 7 k-points): 2.2 min on 16 vCPUs (Intel Xeon).", "Together these used 47 vCPU-minutes."]}}